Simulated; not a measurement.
{"formula": "Pu2O3", "space_group": "P-3m1", "property": "phonon spectrum", "method": {"name": "harmonic phonons by finite displacements in r²SCAN", "program": "The DFT code for the forces and phonopy 4.13 for the interpolation, with our own scripts for the force constants and sums", "known_error": "Our tests against measurement had no spectrum whose electrons changed their state."}, "notes": ["Wavevectors q are in the reciprocal axes of the conventional cell.", "The vibrations are calculated without spin–orbit coupling, which can shift them with such heavy atoms.", "We haven't tested the vibrations of any compound of Np, Pu, Am or Cm against measurement.", "The remaining notes are on the crystal's structure and ground state.", "A real form can lie above another if it is made at high pressure or temperature. DFT can also misrank two forms, as r²SCAN puts rutile above anatase, and hcp Co above bcc.", "A partly filled 5f shell has several states in r²SCAN, and a calculation can end in one that is up to 0.1 eV per atom above the lowest, with another gap and another ranking of the magnetic orders.", "r²SCAN puts the filled 5f levels of plutonium too high and the empty ones too low, so the real gap may be much wider than r²SCAN's, as it was by 1.5 to 2 eV in our tests of three dioxides.", "r²SCAN can choose the wrong magnetic order, or give one to a crystal that really has none."], "caution": "Some of these results are doubtful; see the notes after them.", "structure": {"cell": {"a": 3.825, "c": 5.885}, "sites": [["Pu", "2d", "1/3", "2/3", 0.2408], ["O", "1a", 0, 0, 0], ["O", "2d", "1/3", "2/3", 0.6453]], "relaxed_in": "r²SCAN", "starting_structure": "a measured one from the Crystallography Open Database"}, "values": {"has_imaginary_modes": null, "highest_frequency_cm-1": null, "mean_frequency_cm-1": null, "zero_point_energy_meV_per_atom": null, "vibrational_entropy_J_per_K_mol_atoms": null, "isochoric_heat_capacity_J_per_K_mol_atoms": null}, "measured": ["The measured standard entropy is 32.6 J/(K·mol of atoms), at 298 K (assessed by Konings et al., Journal of Physical and Chemical Reference Data, 2014).", "A measured entropy includes any share of the spins and of the conduction electrons, and what expansion adds, which a value at a fixed volume leaves out."], "ground_state": {"method": "r²SCAN", "program": "dft", "energy_above_hull_meV_per_atom": 54, "magnetic_order": "ferromagnetic", "kind_of_order_is_decided_in_this_method": false}, "notes_on_the_results": {"notes": ["The spectrum isn't settled, since shifts of the atoms by about 0.003 Å changed the energy or the moments by more than harmonic forces allow.", "So the following numbers, which the forces give all the same, don't count as values. They may be far off, and show neither that the crystal is stable nor that it would distort. They were found by frozen waves at 6 distinct wavevectors, interpolated by phonopy from a superlattice that is at least 7 Å across. In its magnetic state the force constants repeat in a cell 2 times the primitive one, in which modes are counted. The lowest mode is 1064i cm⁻¹ at q = (0, 0, 1/2).", "The modes are counted in a larger cell than the crystal's primitive one, and each wave holds several of the crystal's own. So Γ, the zone's boundary and a wave that doubles the cell are here the larger cell's, and no frequency counts as the crystal's value at one of those. At Γ the optical modes are at 960i, 428i, 55, 66, 68, 80, 85, 95, 136, 142, 167, 191, 217, 237, 238, 287, 322, 325, 333, 333, 352, 380, 389, 399, 412, 423 and 499 cm⁻¹. That is without the field of a longitudinal wave, with which the highest is 500 cm⁻¹. The whole spectrum's top is 714 cm⁻¹.", "On the zone's boundary, where a wave doubles the cell, the lowest mode at each point is 1064i cm⁻¹ at q = (0, 0, 1/2), 1048i cm⁻¹ at q = (0, 1/4, 1/4), 737i cm⁻¹ at q = (1/4, 0, 1/4), 402i cm⁻¹ at q = (1/4, 1/4, 1/4) and 97i cm⁻¹ at q = (1/2, 0, 0).", "With every imaginary mode, which is 16.7% of all, taken as a real one of the same size, the sums over the zone give a mean frequency of 256 cm⁻¹, a zero-point energy of 47.6 meV per atom, and at 298 K an entropy of 28.7 and a heat capacity of 21.3 J/(K·mol of atoms).", "The remaining notes are on the crystal's structure and ground state.", "The crystal lies 54 meV per atom above another structure of this formula, one from the Materials Project in space group Ia-3.", "The ground state's moments on plutonium are the spins alone, without the orbital moments that spin–orbit coupling brings. The real moments on plutonium, and their order, may be quite different, or they may vanish.", "A distortion to a lower symmetry strains the crystal by up to 0.4% and shifts atoms by up to 0.03 Å, which is averaged out in the structure that is given."]}, "run_times": {"this_property": ["r²SCAN single point, 26 runs (spin-polarised): from 89 s (10 atoms, 384 k-points) to 20 min (20 atoms, 192 k-points) on 16 vCPUs (AMD EPYC), summing to 4.9 h.", "r²SCAN single point, 64 runs (20 atoms, 192 k-points, spin-polarised): 12 to 60 min each on 32 vCPUs, summing to 31 h.", "r²SCAN single point, with its SCF unconverged, 121 runs (20 atoms, 192 k-points, spin-polarised): 8.1 to 35 min each on 16 vCPUs, summing to 39 h.", "PBEsol+U single point, 7 runs (spin-polarised): from 46 s (5 atoms, 480 k-points) to 4.8 min (20 atoms, 36 k-points) on 4 vCPUs (AMD EPYC), summing to 16 min.", "PBEsol+U search for the lowest filling of the orbitals, 3 runs (20 atoms, 15 k-points, spin-polarised, light settings): 3.9 to 6.3 min each on 4 vCPUs (AMD EPYC), summing to 14 min.", "PBEsol+U relaxation, with its SCF unconverged, 2 runs (20 atoms, spin-polarised): 2.9 min (36 k-points, 2 steps) and 5.0 min (150 k-points) on 16 vCPUs (AMD EPYC).", "PBEsol+U relaxation, 3 runs (20 atoms, spin-polarised): from 2.4 min (36 k-points, 4 steps) to 40 min (36 k-points, 22 steps) on 16 vCPUs (AMD EPYC), summing to 55 min.", "PBEsol+U single point with band energies, 3 runs (5 atoms, 480 k-points, spin-polarised): from 40 s (bands at 15 k-points) to 52 s (bands at 233 k-points) on 4 vCPUs (AMD EPYC), summing to 2.2 min.", "PBEsol+U DFPT permittivity and Born charges with their ground state (5 atoms, 180 k-points, 320-point k-mesh for the field's response in a reduced basis, 2,304-point k-mesh for the sum of the electric susceptibility, spin-polarised): 3.4 min on 16 vCPUs (AMD EPYC).", "phonopy, phonon spectrum and thermal properties from given force constants (10 atoms): 3 s on 4 vCPUs (AMD EPYC).", "Together these used 1712 vCPU-hours."]}}